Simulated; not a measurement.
{"formula": "CoPS3", "space_group": "C2/m", "property": "relaxed structure and ground state", "method": {"name": "BLYP", "program": "dft", "in_general": "The crystal is relaxed with density functional theory in a plane-wave PAW code, using BLYP, a GGA functional, with spin. DFT starts from a learned potential's guess (PET-MAD or PET-OMat) where that lies near the starting structure, and from the starting structure too where the guess goes far. A few collinear magnetic orders are tried wherever a moment survives, and the relaxation keeps the starting symmetry unless such an order lowers it. All this is at 0 K, for perfectly ordered crystals, without zero-point energy, spin–orbit coupling, a Hubbard U or long-range dispersion forces.", "caveats": ["The ground state's runs didn't search the filling of the open d or f shell, so a state of lower energy, perhaps with a gap, may have been missed."]}, "caution": "Some of these results are doubtful; see the notes after them.", "structure": {"cell": {"a": 5.916, "b": 10.245, "c": 13.08, "beta": 100.82}, "sites": [["Co", "4g", 0, 0.1665, 0], ["P", "4i", 0.4644, 0, 0.9143], ["S", "4i", 0.197, 0, 0.1141], ["S", "8j", 0.2775, 0.175, 0.8858]], "relaxed_in": "BLYP", "starting_structure": "a calculated one from the Materials Project", "before_relaxation": {"space_group": "C2/m", "cell": {"a": 5.77, "b": 9.993, "c": 6.86, "beta": 106.34}, "sites": [["Co", "4g", 0, 0.1667, 0], ["P", "4i", 0.4443, 0, 0.8357], ["S", "4i", 0.2189, 0, 0.2182], ["S", "8j", 0.25, 0.1773, 0.7826]]}}, "values": {"volume_Å3_per_atom": 38.93, "density_g_per_cm3": 1.59, "formation_energy_eV_per_atom": -0.189, "band_gap_eV": 0.0, "magnetic_order": "antiferromagnetic", "net_spin_moment_μB_per_formula_unit": 0.0, "largest_atomic_spin_moment_μB": 0.91}, "notes_on_the_results": {"notes": ["Relaxed CoPS₃: space group C2/m, 10 atoms in the primitive cell, 38.93 Å³ per atom, 1.59 g/cm³", "Neighbours: Co has 6 S at 2.42 Å [CoS₆ octahedron, angles 87 to 96°]. P has 3 S at 2.10 Å and 1 P at 2.20 Å. S1 has 1 P at 2.10 Å and 2 Co at 2.42 Å. S2 has 1 P at 2.10 Å and 2 Co at 2.42 Å. The shortest Co–Co distance is 3.41 Å.", "The strongest bonds, judged by their lengths, form layers.", "DFT ends in this structure from a learned potential's guess, which lay near the starting structure.", "Formation energy: −0.189 eV per atom, from ferromagnetic hcp Co (space group P6_3/mmc), black P (space group Cmce; measured enthalpies usually start from red P or else from white P, which lies higher) and orthorhombic S₈ (space group Fddd).", "Magnetism: antiferromagnetic, with no net moment. Spins are opposed in 2/3 of the Co–Co pairs at 3.42 Å. The spins form (110) layers 1.7 to 3.4 Å apart, two up and two down. The moments within atomic spheres, whose radii are about 0.4 of each atom's shortest bond and so grow with it, are Co ±0.91 μB.", "This is the lowest state found from 28 collinear starts. On one structure close to the final one, rougher runs with fewer k-points give the states these energies in meV per Co, by the share of Co–Co pairs that are opposed: this order (2/3 at 3.42 Å and half at 12.97 Å), −27; 2/3 at 3.42 Å and all at 12.97 Å, −24; parallel, 0; none at 3.42 Å and all at 12.97 Å, 0.0; all at 3.42 Å and all at 12.97 Å (0.6 μB on Co), +46. With each relaxed and with the full k-points, this state lies 24 meV per Co below parallel spins. The list leaves out further states, from +48 up.", "Band gap (BLYP): none, or under 0.05 eV, as the valence and conduction bands touch or nearly do. The density of states at the Fermi level, averaged over about 0.1 eV, is 0.21 per eV per atom."], "on_the_method": {"caveats": ["Its layers, chains or molecules are all but unbound in this functional, so its volume probably depends on where the relaxation stopped."]}}, "run_times": {"this_calculation": ["The learned potential PET-OMat, first guess at the structure, which DFT may not use (10 atoms): 9 s on 4 vCPUs (AMD EPYC).", "BLYP single point, 15 runs (10 atoms): from 11 s (48 k-points, spin-polarised) to 39 s (105 k-points, spin-polarised, light settings) on 4 vCPUs (Intel Xeon), summing to 6.1 min.", "BLYP single point, 20 runs (20 atoms, spin-polarised, light settings): from 6 s (48 k-points, cell with vacuum) to 25 s (48 k-points) on 16 vCPUs, summing to 3.9 min.", "BLYP relaxation, 10 runs: from 11 s (10 atoms, 225 k-points, spin-polarised, cell with vacuum, 2 steps) to 2.3 min (20 atoms, 60 k-points, spin-polarised, cell with vacuum, 17 steps) on 16 vCPUs, summing to 8.1 min.", "BLYP single point (10 atoms, 180 k-points, spin-polarised, light settings): 43 s on 4 vCPUs (Intel Xeon).", "BLYP single point with band energies, 3 runs (20 atoms, 140 k-points, spin-polarised, cell with vacuum): from 25 s (bands at 15 k-points) to 2.6 min (bands at 178 k-points) on 16 vCPUs, summing to 4.1 min.", "Together these used 4.8 vCPU-hours."]}}